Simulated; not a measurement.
{"formula": "Sr3Fe2O5Br2", "space_group": "I4/mmm", "property": "effective masses", "method": {"name": "r²SCAN+U+rVV10 without spin–orbit coupling or phonons, as the bare bands' conductivity masses, averaged over each edge's carriers at 300 K", "program": "The DFT code and BoltzTraP2 26.3.1"}, "notes": ["A carrier's mass is the harmonic mean over directions.", "The distance to the next band is the least at one k-point, among the states within 0.1 eV of the edge.", "The moments are held in their order, which a real crystal may have lost at 300 K. Another order, even of nearly the same energy, can halve or double a heavy mass.", "Values are capped at 50 mₑ. A heavier mass is only rough, and the interpolation's noise can make it far too light.", "These masses can depend strongly on the U, and with the same U two codes differed by a quarter in one of our tests. Real carriers in such a crystal may hop as small polarons, which are left out.", "The remaining notes are on the crystal's structure and ground state.", "In our tests on oxides, the gap in r²SCAN with a U missed measured ones by 0.5 eV on average, and was about as often too wide as too narrow.", "r²SCAN+U+rVV10 can choose the wrong magnetic order, or give one to a crystal that really has none."], "caution": "Some of these results are doubtful; see the notes after them.", "structure": {"cell": {"a": 3.956, "c": 25.349}, "sites": [["Sr", "2a", 0, 0, 0], ["Sr", "4e", 0, 0, 0.1457], ["Fe", "4e", 0, 0, 0.4261], ["O", "2b", 0, 0, 0.5], ["O", "8g", 0, 0.5, 0.0836], ["Br", "4e", 0, 0, 0.3]], "relaxed_in": "r²SCAN+U+rVV10 (U = 2.5 eV on Fe)", "starting_structure": "a measured one from the Crystallography Open Database"}, "values": {"electron_mass_mₑ": 30, "electron_masses_by_direction_mₑ": {"in the ab plane": 21, "along c": "over 50"}, "electron_density_of_states_mass_mₑ": 32, "effective_density_of_conduction_states_at_300_K_per_cm3": 4.6e+21, "distance_to_the_next_conduction_band_of_its_spin_eV": 0.0, "hole_mass_mₑ": 1.0, "hole_masses_by_direction_mₑ": {"in the ab plane": 0.69, "along c": "over 50"}, "hole_density_of_states_mass_mₑ": 4.1, "effective_density_of_valence_states_at_300_K_per_cm3": 2.1e+20, "distance_to_the_next_valence_band_of_its_spin_eV": 0.0}, "ground_state": {"method": "r²SCAN+U+rVV10", "program": "dft", "energy_above_hull_meV_per_atom": 0, "magnetic_order": "antiferromagnetic"}, "notes_on_the_results": {"notes": ["Electrons: 20.8 mₑ in the ab plane and 430 along c, with a harmonic mean of 30.4. Their density-of-states mass, with all bands and valleys, is 32.1 mₑ. At the edge's own wavevector, the next band of its spin lies 0.09 eV higher. Among the states within 0.1 eV of the edge, that vertical distance falls to zero.", "Holes: 0.69 mₑ in the ab plane and 490 along c, with a harmonic mean of 1.04. Their density-of-states mass, with all bands and valleys, is 4.06 mₑ. At the edge's own wavevector, the next band of its spin lies 0.01 eV lower. Among the states within 0.1 eV of the edge, that vertical distance falls to zero.", "The magnetic cell is twice as large as the crystal's primitive cell. That folds the bands, so the next band can be the same one, brought from another wavevector."], "on_the_method": {"known_error": "We have no test on magnets or on bands as narrow as its electrons', whose masses depend strongly on the functional and the U, and whose real carriers often hop as small polarons."}}, "run_times": {"this_property": ["r²SCAN+U+rVV10 single point with band energies, 6 runs (24 atoms, 100 k-points, spin-polarised): from 14 s (bands at 2 k-points) to 2.6 min (bands at 320 k-points) on 16 vCPUs (AMD EPYC), summing to 6.4 min.", "BoltzTraP2, band interpolation and Boltzmann transport (24 atoms, 20 bands, 443 irreducible k-points): 9 s on 4 vCPUs (AMD EPYC).", "Together these used 1.7 vCPU-hours."]}}